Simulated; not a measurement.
{"formula": "SiP2O7", "space_group": "P6_3/m", "property": "surface energy and band edges", "of": {"face": "(1 1 -2 0)", "termination": "half a plane of O, with half a plane of O at 0.48 Å and O at 0.95 Å beneath it as cut"}, "method": {"name": "r²SCAN on a slab, with HSE06 for the band edges that are marked so", "program": "dft", "known_error": "In our tests on ten faces, ionisation energies were on average 0.4 eV off in HSE06 and 0.8 in r²SCAN, and up to 1.1 and 1.7 too low (MgO), and seven faces' affinities 0.3 and 0.4 eV off on average, and up to 0.9 and 1.2; the surface energy is untested."}, "notes": ["The band edges are the crystal's own, and leave out the face's states in the gap.", "The cut isn't flat, but goes round some atoms.", "The cut breaks 8.1 Si–O (1.77 Å) bonds per nm², for the two new faces together.", "The slab is bare and stoichiometric. A learned potential (PET-OMat) chose its cut and starting positions, from which r²SCAN relaxed it, with its middle held. A reconstruction may have been missed.", "The remaining notes are on the crystal's structure and ground state.", "A real form can lie above another if it is made at high pressure or temperature. DFT can also misrank two forms, as r²SCAN puts rutile above anatase, and hcp Co above bcc.", "The gap in r²SCAN is typically 20 to 30% too narrow, by our tests."], "caution": "Some of these results are doubtful; see the notes after them.", "structure": {"cell": {"a": 4.718, "c": 12.032}, "sites": [["Si", "2b", 0, 0, 0], ["P", "4f", "1/3", "2/3", 0.12], ["O", "2c", "1/3", "2/3", 0.25], ["O", "12i", 0.0637, 0.3298, 0.086]], "relaxed_in": "r²SCAN", "starting_structure": "a measured one from the Crystallography Open Database", "slab": {"atoms": 160, "thickness_A": 18.9, "surface_cell": {"a": 8.17, "b": 12.03, "gamma": 90.0}}}, "values": {"surface_energy_J_per_m2": 0.95, "ionisation_energy_eV": 10.83, "electron_affinity_eV": 3.85, "ionisation_energy_hse06_eV": 11.76, "electron_affinity_hse06_eV": 3.56, "gap_at_face_eV": 5.09, "filled_surface_states_above_valence_top_eV": 1.9, "tensile_surface_stress_averaged_over_directions_N_per_m": 1.4, "outer_atoms_move_out_from_slab_middle_A": {"O": 0.15}}, "ground_state": {"method": "r²SCAN", "program": "dft", "energy_above_hull_meV_per_atom": 6, "magnetic_order": "none"}, "notes_on_the_results": {"notes": ["The face's states suggest that broken Si–O bonds are left dangling, and a face that rebonds can have a far lower energy and other band edges.", "The gap is wider than any in our tests, so the band edges may be off by more than in those.", "The surface stress isn't converged with thickness: a thinner slab gives 1.0 N/m.", "The remaining notes are on the crystal's structure and ground state.", "The crystal's relaxation began in space group P6_3 with 20 atoms in the primitive cell, and ended within 0.03 Å of the higher symmetry of space group P6_3/m.", "The crystal lies 6 meV per atom above another structure of this formula, a measured one (COD 8103663) in space group P2_1/c."]}, "run_times": {"this_property": ["The learned potential PET-OMat, first guess at the structure, which DFT may not use (20 atoms): 9 s on 4 vCPUs (AMD EPYC).", "The learned potential PET-OMat, screening and relaxations of candidate slabs, 4 runs: from 2.6 min (at most 128 atoms, 1 face) to 13 min (at most 128 atoms, 12 faces) on 16 vCPUs (AMD EPYC), summing to 25 min.", "r²SCAN relaxation in a fixed cell, 6 runs (cell with vacuum): from 22 s (60 atoms, 8 k-points, 6 steps) to 1.9 min (160 atoms, 4 k-points, 8 steps) on 16 vCPUs (AMD EPYC), summing to 5.5 min.", "r²SCAN single point, 8 runs: from 10 s (40 atoms, 30 k-points) to 53 s (160 atoms, 6 k-points, cell with vacuum) on 16 vCPUs (AMD EPYC), summing to 3.4 min.", "r²SCAN single point, 4 runs: from 12 s (20 atoms, 60 k-points) to 18 s (60 atoms, 3 k-points, cell with vacuum) on 4 vCPUs (AMD EPYC), summing to 59 s.", "r²SCAN single point with band energies, 3 runs (cell with vacuum): from 59 s (80 atoms, 15 k-points, bands at 29 k-points) to 6.2 min (160 atoms, 6 k-points, bands at 14 k-points) on 16 vCPUs, summing to 8.4 min.", "r²SCAN single point with band energies, 2 runs (20 atoms, bands at 1 k-point): 7 s (32 k-points) and 9 s (50 k-points) on 4 vCPUs (AMD EPYC).", "HSE06 single point with band energies (20 atoms, 32 k-points, bands at 1 k-point): 17 s on 16 vCPUs (AMD EPYC).", "HSE06 single point, 2 runs (cell with vacuum): 3.6 min (40 atoms, 6 k-points) and 4.8 min (60 atoms, 3 k-points) on 16 vCPUs (AMD EPYC).", "HSE06 single point (100 atoms, 2 k-points, cell with vacuum): 9.6 min on 32 vCPUs (AMD EPYC).", "Together these used 19 vCPU-hours.", "These runs were for 3 cuts of its faces together."]}}